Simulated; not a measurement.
{"formula": "Ge2Te3", "space_group": "P-31m", "property": "one free layer's structure and bands, and the energy to peel it off the crystal", "method": {"name": "r²SCAN+rVV10", "program": "dft", "known_error": "In our tests its exfoliation energies lay within the wide scatter of measurements for three crystals and 35% under the one measurement for a fourth, and of gapless layers only graphene has been compared, whose work function it put 0.3 eV too low."}, "notes": ["The layer's values leave out spin–orbit coupling.", "The shortest contact between the crystal's layers is Te–Te.", "The layer was relaxed with about 14 Å of vacuum between its images, keeping its symmetry, and wasn't tested for distortions or unstable vibrations. Its cell is converged to about 0.3% by its stress, with any steps made between relaxations in fixed cells.", "The space group and the ground state are the bulk crystal's, as are the sizes of the errors in the later notes, though their warnings about the method hold for the layer too."], "caution": "Some of these results are doubtful; see the notes after them.", "values": {"exfoliation_energy_meV_per_Å2": 21.0, "exfoliation_energy_meV_per_atom": 87, "exfoliation_energy_from_a_better_stacking_meV_per_Å2": 22.0, "layer_band_gap_eV": 0.0, "layer_work_function_eV": 5.11, "layer_magnetic_order": "none", "layer_thickness_between_outermost_nuclei_Å": 3.78, "layer_strain_when_freed_percent": -0.3, "layer_spacing_in_the_crystal_Å": 7.08, "shortest_contact_between_layers_Å": 3.83}, "structure": {"free_layer": {"layer_group_in_its_standard_setting": "p-31m", "cell": {"a": 6.911, "b": 6.911, "gamma": 120.0}, "columns": ["element", "x", "y", "height_Å"], "atoms": [["Ge", 0.0, 0.0, -1.208], ["Ge", 0.3333, 0.6667, 0.0], ["Ge", 0.6667, 0.3333, 0.0], ["Ge", 0.0, 0.0, 1.208], ["Te", 0.0, 0.3594, -1.89], ["Te", 0.3594, 0.0, -1.89], ["Te", 0.6406, 0.6406, -1.89], ["Te", 0.0, 0.6406, 1.89], ["Te", 0.3594, 0.3594, 1.89], ["Te", 0.6406, 0.0, 1.89]], "relaxed_in": "r²SCAN+rVV10"}, "bulk_crystal": {"cell": {"a": 6.933, "c": 7.082}, "sites": [["Ge", "2c", "1/3", "2/3", 0], ["Ge", "2e", 0, 0, 0.1705], ["Te", "6k", 0.3581, 0, 0.2683]], "relaxed_in": "r²SCAN+rVV10", "starting_structure": "a calculated one from the Alexandria database"}}, "ground_state": {"method": "r²SCAN+rVV10", "program": "dft", "energy_above_hull_meV_per_atom": 19, "magnetic_order": "none"}, "notes_on_the_results": {"notes": ["By an estimate from runs of rigid layers, the crystal would gain 1.0 meV/Å² by sliding its layers to another stacking."]}, "run_times": {"this_property": ["r²SCAN+rVV10 single point, 7 runs (10 atoms, 640 k-points): 9 to 39 s each on 16 vCPUs, summing to 2.7 min.", "r²SCAN+rVV10 single point, 2 runs (10 atoms, 64 k-points, cell with vacuum): 18 to 61 s each on 4 vCPUs.", "r²SCAN+rVV10 relaxation in a fixed cell, 3 runs (10 atoms, 64 k-points, cell with vacuum, 3 steps): 18 to 29 s each on 16 vCPUs, summing to 72 s.", "r²SCAN+rVV10 single point with band energies (10 atoms, 64 k-points, bands at 54 k-points, cell with vacuum): 34 s on 16 vCPUs (Intel Xeon).", "Together these used 77 vCPU-minutes."]}}